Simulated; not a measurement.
{"series": "PtSe₂ on one layer, antiparallel, on a common lattice", "what_changes": "the lower layer", "about": "These values are gathered from the members' own records, and the series may have further members that aren't given here. A pair of members is compared in the methods that have both. The methods disagree on it if two put it in opposite orders, each by more than any stated margin, and it's otherwise too close to tell if one is within that margin. Signs are counted likewise. A percentage is null where the mean size is within the margin. Agreement between methods doesn't show that they're right.", "quantities": [{"quantity": "the size of the change in the potential's step between the two hollow stackings, in mV", "methods_and_checks": ["Plane-wave PAW DFT in VASP, for free-standing layers with static nuclei, each in its method's own structure. Any values in HSE06 or the RPA are instead single points on the r²SCAN+rVV10 structures. Each layer's type of structure is assumed, and it may never have been made in that form. r²SCAN+rVV10's steps are 10% off measured ones in bilayers and 20% in thicker stacks, for BN and dichalcogenides. It puts MoS₂'s above those of WS₂, MoSe₂ and WSe₂, where the one study of all four puts it lowest. Barriers, binding energies and gaps weren't checked against measurements, and the one wall's width that was is 51% too large. "], "members": [{"member": "GaSe", "r²SCAN+rVV10": 75.8, "LDA": 131.8, "HSE06-D3(BJ)": 69.8}, {"member": "HfSe₂", "r²SCAN+rVV10": 131.9, "LDA": 202.0, "HSE06-D3(BJ)": 123.3}, {"member": "HfS₂", "r²SCAN+rVV10": 82.2, "LDA": 127.0, "HSE06-D3(BJ)": 73.3}, {"member": "PtSe₂", "r²SCAN+rVV10": 161.2, "LDA": 219.3, "HSE06-D3(BJ)": 170.4}, {"member": "SnS₂", "note": "In rev-vdW-DF2 with spin–orbit coupling and LDA a gap is under 0.15 eV, or closed. So small a gap is rough, since the k-mesh and the smearing can move it by a few hundredths of an eV or more. Its own record lists a doubt.", "r²SCAN+rVV10": 165.2, "LDA": 300.1, "HSE06-D3(BJ)": 138.0}, {"member": "ZrS₂", "note": "In rev-vdW-DF2 with spin–orbit coupling a gap is under 0.15 eV, or closed. So small a gap is rough, since the k-mesh and the smearing can move it by a few hundredths of an eV or more. Its own record lists a doubt.", "r²SCAN+rVV10": 94.0, "LDA": 139.4, "HSE06-D3(BJ)": 84.6}], "agreement": {"margin": 1.0, "all methods": {"on_each_member's_sign": {"agree": 6, "disagree": 0}, "on_each_pair's_order": {"agree": 13, "disagree": 2}}, "LDA against r²SCAN+rVV10": {"on_each_member's_sign": {"agree": 6, "disagree": 0}, "on_each_pair's_order": {"agree": 14, "disagree": 1}, "mean_difference": 68.2, "mean_absolute_difference_as_percent_of_the_mean_size": 57.6, "mean_absolute_difference_in_changes_between_members_as_percent_of_their_mean_size": 73.0}, "HSE06-D3(BJ) against r²SCAN+rVV10": {"on_each_member's_sign": {"agree": 6, "disagree": 0}, "on_each_pair's_order": {"agree": 14, "disagree": 1}, "mean_difference": -8.48, "mean_absolute_difference_as_percent_of_the_mean_size": 9.8, "mean_absolute_difference_in_changes_between_members_as_percent_of_their_mean_size": 26.7}}}, {"quantity": "the barrier to sliding out of the lower hollow, in meV per cell"}, {"quantity": "the binding energy, in meV/Å²"}, {"quantity": "the spacing in the lower hollow, in Å", "methods_and_checks": ["Plane-wave PAW DFT in VASP, for free-standing layers with static nuclei, each in its method's own structure. Any values in HSE06 or the RPA are instead single points on the r²SCAN+rVV10 structures. Each layer's type of structure is assumed, and it may never have been made in that form. r²SCAN+rVV10's steps are 10% off measured ones in bilayers and 20% in thicker stacks, for BN and dichalcogenides. It puts MoS₂'s above those of WS₂, MoSe₂ and WSe₂, where the one study of all four puts it lowest. Barriers, binding energies and gaps weren't checked against measurements, and the one wall's width that was is 51% too large. "], "members": [{"member": "GaSe", "r²SCAN+rVV10": 3.234, "LDA": 2.789}, {"member": "HfSe₂", "r²SCAN+rVV10": 3.116, "LDA": 2.879}, {"member": "HfS₂", "r²SCAN+rVV10": 3.101, "LDA": 2.887}, {"member": "PtSe₂", "r²SCAN+rVV10": 2.977, "LDA": 2.65}, {"member": "SnS₂", "note": "In rev-vdW-DF2 with spin–orbit coupling and LDA a gap is under 0.15 eV, or closed. So small a gap is rough, since the k-mesh and the smearing can move it by a few hundredths of an eV or more. Its own record lists a doubt.", "r²SCAN+rVV10": 3.074, "LDA": 2.776}, {"member": "ZrS₂", "note": "In rev-vdW-DF2 with spin–orbit coupling a gap is under 0.15 eV, or closed. So small a gap is rough, since the k-mesh and the smearing can move it by a few hundredths of an eV or more. Its own record lists a doubt.", "r²SCAN+rVV10": 3.071, "LDA": 2.847}], "agreement": {"margin": 0.005, "all methods": {"on_each_member's_sign": {"agree": 6, "disagree": 0}, "on_each_pair's_order": {"agree": 10, "disagree": 4, "too_close_to_tell": 1}}, "LDA against r²SCAN+rVV10": {"on_each_member's_sign": {"agree": 6, "disagree": 0}, "on_each_pair's_order": {"agree": 10, "disagree": 4, "too_close_to_tell": 1}, "mean_difference": -0.291, "mean_absolute_difference_as_percent_of_the_mean_size": 9.4, "mean_absolute_difference_in_changes_between_members_as_percent_of_their_mean_size": 105.4}}}, {"quantity": "the gap in the hollow that is lower in r²SCAN+rVV10, in eV", "methods_and_checks": ["Plane-wave PAW DFT in VASP, for free-standing layers with static nuclei, each in its method's own structure. Any values in HSE06 or the RPA are instead single points on the r²SCAN+rVV10 structures. Each layer's type of structure is assumed, and it may never have been made in that form. r²SCAN+rVV10's steps are 10% off measured ones in bilayers and 20% in thicker stacks, for BN and dichalcogenides. It puts MoS₂'s above those of WS₂, MoSe₂ and WSe₂, where the one study of all four puts it lowest. Barriers, binding energies and gaps weren't checked against measurements, and the one wall's width that was is 51% too large. "], "members": [{"member": "GaSe", "r²SCAN+rVV10": 1.358, "LDA": 1.079, "HSE06": 1.773}, {"member": "HfSe₂", "r²SCAN+rVV10": 0.806, "LDA": 0.29, "HSE06": 1.142}, {"member": "HfS₂", "r²SCAN+rVV10": 0.779, "LDA": 0.38, "HSE06": 1.076}, {"member": "PtSe₂", "r²SCAN+rVV10": 0.848, "LDA": 0.392, "HSE06": 1.224}, {"member": "SnS₂", "note": "In rev-vdW-DF2 with spin–orbit coupling and LDA a gap is under 0.15 eV, or closed. So small a gap is rough, since the k-mesh and the smearing can move it by a few hundredths of an eV or more. Its own record lists a doubt.", "r²SCAN+rVV10": 0.778, "LDA": 0.46, "HSE06": 1.113}, {"member": "ZrS₂", "note": "In rev-vdW-DF2 with spin–orbit coupling a gap is under 0.15 eV, or closed. So small a gap is rough, since the k-mesh and the smearing can move it by a few hundredths of an eV or more. Its own record lists a doubt.", "r²SCAN+rVV10": 0.674, "LDA": 0.293, "HSE06": 0.97}]}]}